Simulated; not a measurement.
{"formula": "Te", "space_group": "P3_121", "property": "relaxed structure and ground state", "method": {"name": "optB86b-vdW", "program": "VASP 6.6.1", "in_general": "The crystal is relaxed with density functional theory in VASP, a plane-wave PAW code, using optB86b-vdW, a nonlocal van der Waals functional, with spin. DFT starts from a learned potential's guess (PET-MAD or PET-OMat) where that lies near the starting structure, and from the starting structure too where the guess goes far. A few collinear magnetic orders are tried wherever a moment survives, and the relaxation keeps the starting symmetry unless such an order lowers it. All this is at 0 K, for perfectly ordered crystals, without zero-point energy, spin–orbit coupling or a Hubbard U. VASP gives the energies, forces and stresses, and our own optimiser moves the atoms and the cell, with the stress corrected for the finite cutoff.", "as_run": ["These runs have the PAW file Te_sv_GW, which has Te's 4s, 4p and 4d shells in the valence, though most of our runs in VASP freeze those."], "caveats": ["Spin–orbit coupling, which is left out, may narrow or close this gap. In our tests on 257 tellurides, pooled over methods from PBE and r²SCAN to hybrids and G₀W₀, it took 0.2 eV off the gap in the median, and up to 0.6."]}, "values": {"volume_Å3_per_atom": 33.55, "density_g_per_cm3": 6.32, "formation_energy_eV_per_atom": 0.0, "band_gap_eV": 0.08, "least_direct_gap_eV": 0.1, "magnetic_order": "none"}, "structure": {"cell": {"a": 4.407, "c": 5.983}, "sites": [["Te", "3a", 0.2774, 0, "1/3"]], "relaxed_in": "optB86b-vdW", "starting_structure": "a measured one from the Crystallography Open Database", "before_relaxation": {"space_group": "P3_121", "cell": {"a": 4.457, "c": 5.929}, "sites": [["Te", "3a", 0.2633, 0, "1/3"]]}}, "measured": ["Measured at an unlisted temperature: a = 4.457 Å and c = 5.929 Å (Cherin and Unger, Acta Crystallographica 23, 670, 1967; COD 2310839). The relaxed volume is 1.3% smaller. In the measured cell, the relaxed fractional coordinates put every atom within 0.07 Å of its measured place."], "notes_on_the_results": {"notes": ["Relaxed Te: space group P3_121, 3 atoms in the primitive cell, 33.55 Å³ per atom, 6.32 g/cm³", "Neighbours: Te has 6 Te (2 at 2.91 and 4 at 3.42 Å, the nearest two 102° apart).", "The strongest bonds, judged by their lengths, form chains, and the shortest contact between those is Te–Te at 3.42 Å.", "Formation energy: 0.000 eV per atom, from trigonal Te (space group P3_121).", "Magnetism: no moments survive from a start with parallel spins.", "Band gap (optB86b-vdW): 0.08 eV, indirect, from a point near k = (0.33, 0.33, 0.48) to H. At their nearest, the two edges' k-points lie 0.03 Å⁻¹ apart. The least direct gap is 0.10 eV, at a point near k = (0.33, 0.33, 0.49). Spin–orbit coupling, which is left out, may narrow or close this gap. In our tests on 257 tellurides, pooled over methods from PBE and r²SCAN to hybrids and G₀W₀, it took 0.2 eV off the gap in the median, and up to 0.6. Here k is in the reciprocal axes of the conventional cell.", "These runs have the PAW file Te_sv_GW, which has Te's 4s, 4p and 4d shells in the valence, though most of our runs in VASP freeze those."]}, "run_times": {"this_calculation": ["VASP, optB86b-vdW single point, 2 runs (3 atoms): 24 s (48 k-points, spin-polarised, light settings) and 57 s (288 k-points) on 16 vCPUs (AMD EPYC).", "The learned potential PET-OMat, finite-difference Hessian to precondition DFT's relaxation, 2 runs (3 atoms): 12 to 15 s each on 4 vCPUs (AMD EPYC).", "VASP, optB86b-vdW relaxation, 2 runs (3 atoms): 2.7 min (100 k-points, 5 steps) and 3.2 min (240 k-points, 4 steps) on 16 vCPUs (AMD EPYC).", "VASP, optB86b-vdW single point with band energies (3 atoms, 240 k-points, bands at 181 k-points): 95 s on 16 vCPUs (AMD EPYC).", "Together these used 2.4 vCPU-hours."]}}